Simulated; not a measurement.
{"formula": "MgBe2N2", "space_group": "P-3m1", "property": "phonon spectrum", "method": {"name": "harmonic phonons by finite displacements in r²SCAN", "program": "The DFT code for the forces and phonopy 4.13 for the interpolation, with our own scripts for the force constants and sums", "known_error": "In our tests of r²SCAN on insulators without moments, the highest optical frequency at Γ, without any longitudinal shift, was typically 1.3% from the measured one (91 crystals) and the entropy at 298 K 1.2% (62), with nine in ten within about 6 and 4%, but one soft polar mode was 30% too low."}, "notes": ["The force constants are from frozen waves at 14 distinct wavevectors, on a superlattice that is at least 14 Å across.", "The LO–TO splitting is from Born charges and ε∞ found by perturbation theory with r²SCAN.", "The optical frequencies at Γ are without the shift of the longitudinal modes.", "The sums over the modes are given whether or not the crystal survives to each temperature, and leave out anharmonicity and thermal expansion.", "An instability between the calculated wavevectors could be missed, as could a weak one to a uniform strain.", "The Debye temperature is that of a Debye spectrum with the same mean frequency, and can lie far from the usual one, which rests on the sound waves.", "The dispersion's lines are in the reciprocal axes of the conventional cell, and run from Γ up to the wave that doubles the primitive cell. A point with * is interpolated, which is least sure for the lowest branches, and can make a real mode imaginary. At ζ = 0 the longitudinal modes have their shift for that direction.", "The remaining notes are on the crystal's structure and ground state.", "The gap in r²SCAN is typically 20 to 30% too narrow, by our tests."], "structure": {"cell": {"a": 2.939, "c": 5.06}, "sites": [["Mg", "1a", 0, 0, 0], ["Be", "2d", "1/3", "2/3", 0.3721], ["N", "2d", "1/3", "2/3", 0.7226]], "relaxed_in": "r²SCAN", "starting_structure": "a measured one from the Crystallography Open Database"}, "values": {"has_imaginary_modes": false, "highest_frequency_cm-1": 981, "optical_frequencies_at_gamma_cm-1": [329, 329, 440, 442, 442, 642, 670, 670, 695, 695, 789, 813], "highest_longitudinal_frequency_at_gamma_cm-1": 981, "frequencies_at_zone_boundary_cm-1": {"A": [216, 216, 230, 230, 372, 372, 457, 457, 671, 671, 694, 694, 708, 802, 976], "L": [291, 297, 386, 400, 487, 545, 564, 569, 570, 600, 686, 722, 737, 815, 951], "M": [298, 311, 383, 384, 477, 555, 572, 590, 590, 635, 690, 701, 711, 822, 907]}, "dispersion_cm-1": {"(ζ, 0, 0)": {"ζ = 0": [0, 0, 0, 329, 367, 440, 442, 442, 642, 670, 695, 695, 789, 813, 963], "ζ = 1/8*": [123, 124, 195, 336, 373, 428, 460, 500, 641, 659, 663, 697, 780, 834, 961], "ζ = 1/4*": [222, 234, 340, 356, 402, 434, 501, 597, 621, 633, 644, 700, 746, 848, 945], "ζ = 3/8*": [280, 304, 369, 374, 442, 523, 543, 594, 610, 641, 679, 694, 711, 834, 919], "ζ = 1/2": [298, 311, 383, 384, 477, 555, 572, 590, 590, 635, 690, 701, 711, 822, 907]}, "(ζ, ζ, 0)": {"ζ = 0": [0, 0, 0, 329, 367, 440, 442, 442, 642, 670, 695, 695, 789, 813, 963], "ζ = 1/6": [234, 286, 354, 377, 423, 432, 547, 577, 618, 644, 655, 693, 730, 852, 928], "ζ = 1/4*": [291, 317, 366, 463, 482, 515, 564, 608, 624, 640, 676, 687, 719, 832, 875], "ζ = 1/3": [290, 346, 346, 534, 538, 538, 554, 554, 638, 666, 666, 680, 769, 820, 820], "ζ = 1/2": [298, 311, 383, 384, 477, 555, 572, 590, 590, 635, 690, 701, 711, 822, 907]}, "(0, 0, ζ)": {"ζ = 0": [0, 0, 0, 329, 329, 442, 442, 612, 642, 670, 670, 695, 695, 789, 981], "ζ = 1/8*": [63, 63, 95, 321, 321, 445, 445, 580, 662, 671, 671, 694, 694, 791, 980], "ζ = 1/4*": [122, 122, 190, 297, 297, 451, 451, 524, 672, 672, 686, 694, 694, 795, 979], "ζ = 3/8*": [175, 175, 264, 264, 283, 454, 455, 455, 671, 671, 693, 693, 702, 800, 977], "ζ = 1/2": [216, 216, 230, 230, 372, 372, 457, 457, 671, 671, 694, 694, 708, 802, 976]}}, "density_of_states": {"bin_width_cm-1": 50, "percent_of_modes": [0, 0, 0, 1, 2, 7, 7, 7, 6, 6, 7, 10, 12, 13, 7, 1, 4, 4, 3, 2]}, "mean_frequency_cm-1": 562, "mean_frequency_by_element_cm-1": {"Mg": 346, "Be": 648, "N": 585}, "debye_temperature_of_the_mean_frequency_K": 1079, "widest_gap_cm-1": 0, "zero_point_energy_meV_per_atom": 104.6, "vibrational_free_energy_meV_per_atom": {"50 K": 105, "100 K": 104, "200 K": 102, "298 K": 96, "600 K": 49, "1000 K": -65}, "vibrational_entropy_J_per_K_mol_atoms": {"50 K": 0.1, "100 K": 0.6, "200 K": 3.9, "298 K": 8.5, "600 K": 21.2, "1000 K": 32.7}, "isochoric_heat_capacity_J_per_K_mol_atoms": {"50 K": 0.2, "100 K": 2.0, "200 K": 8.6, "298 K": 14.2, "600 K": 21.2, "1000 K": 23.5}, "isochoric_specific_heat_at_298_K_J_per_g_K": 1.01, "mean_on_site_force_constant_N_per_m": {"Mg": 190, "Be": 240, "N": 301}, "rms_displacement_along_one_axis_at_298_K_Å": {"Mg": 0.061, "Be": 0.065, "N": 0.055}, "rms_displacement_along_one_axis_at_0_K_Å": {"Mg": 0.047, "Be": 0.057, "N": 0.048}, "rms_displacement_by_axis_at_298_K_Å": {"Mg": {"c": 0.062, "perpendicular to c": 0.061}, "Be": {"c": 0.064, "perpendicular to c": 0.065}, "N": {"c": 0.056, "perpendicular to c": 0.055}}}, "ground_state": {"method": "r²SCAN", "program": "dft", "energy_above_hull_meV_per_atom": 0, "magnetic_order": "none"}, "notes_on_the_results": {"notes": ["The zone's boundary is listed only where a wave doubles the cell. The softest mode there has 59% of its kinetic energy on N and 41% on Be, and moves the atoms mostly perpendicular to c.", "The spectrum has no gap wider than 6 cm⁻¹."]}, "run_times": {"this_property": ["r²SCAN single point, 37 runs: from 5 s (5 atoms, 288 k-points) to 14 s (15 atoms, 96 k-points) on 4 vCPUs (AMD EPYC), summing to 6.1 min.", "r²SCAN single point, 42 runs (30 atoms, 48 k-points): 7 to 15 s each on 16 vCPUs (AMD EPYC), summing to 6.4 min.", "r²SCAN DFPT permittivity and Born charges with their ground state (5 atoms, 320 k-points, further k-points of its own for the field's response): 5 s on 4 vCPUs (Intel Xeon 6975P-C).", "phonopy, phonon spectrum and thermal properties from given force constants (5 atoms): 4 s on 4 vCPUs (AMD EPYC).", "phonopy, phonon density of states from given force constants (5 atoms): 3 s on 4 vCPUs (AMD EPYC).", "phonopy, phonon dispersion from given force constants (5 atoms): 2 s on 4 vCPUs (AMD EPYC).", "Together these used 2.1 vCPU-hours."]}}